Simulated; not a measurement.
{"formula": "ErFeC2", "space_group": "Amm2", "property": "Bader charges", "method": {"name": "r²SCAN, with Bader's analysis of the density", "program": "our DFT code", "known_error": "In our tests on ten compounds of lanthanides with 4f in the core, our DFT code's charge on the lanthanide was 0.03 to 0.08 e higher than VASP's, and no other element's differed by more."}, "notes": ["A Bader charge is not an oxidation state: in a salt it's usually smaller, and in an alloy it also counts how the atoms share the space.", "Our own script averages the atoms' charges, and gives any maximum of the density on a bond between two like atoms of a non-metal or metalloid to those atoms.", "Electrons between the atoms, as in an electride, count as an atom's unless the density has a maximum there.", "The remaining notes are on the crystal's structure and ground state.", "Er is calculated as trivalent, with its 4f electrons held in the core, so their moment and levels are left out. Its PAW file is pslibrary's, regenerated with an added f projector that was set by agreement with VASP.", "r²SCAN puts the magnetic metals Cr, Fe and Co too low in energy beside many of their compounds, so one that has been made can seem unstable, most of all where that element is among its competing phases.", "r²SCAN can give a metal moments that are too large, or that the real one lacks, and can choose the wrong order."], "caution": "The crystal's structure or ground state is in some doubt; see the notes after the results.", "values": {"mean_charges_e": {"Er": 1.79, "Fe": 0.4, "C": -1.1}, "mean_basin_volumes_Å3": {"Er": 13.8, "Fe": 12.1, "C": 11.0}}, "structure": {"cell": {"a": 3.594, "b": 4.503, "c": 5.906}, "sites": [["Er", "2a", 0, 0, 0], ["Fe", "2b", 0.5, 0, 0.4082], ["C", "4e", 0.5, 0.1576, 0.7143]], "relaxed_in": "r²SCAN", "starting_structure": "a calculated one from the Materials Project"}, "ground_state": {"method": "r²SCAN", "program": "our DFT code", "energy_above_hull_meV_per_atom": 29, "magnetic_order_without_4f_moments": "antiferromagnetic"}, "notes_on_the_results": {"notes": ["The remaining notes are on the crystal's structure and ground state.", "Against the structure on which the magnetic orders were first compared, the lowest one's relaxation strains the crystal by up to 1.6%."]}, "run_times": {"this_property": ["Our DFT code, r²SCAN single point with Bader charges (8 atoms, 2,304 k-points, spin-polarised): 71 s on 16 vCPUs (AMD EPYC)."]}}